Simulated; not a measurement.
{"property": "binding energies and charge levels of a defect pair", "host": "hafnon, HfSiO₄", "formula": "HfSiO4", "space_group": "I4_1/amd", "defect": "a vacancy of Hf next to an interstitial H", "symbol": "v_Hf–H_i", "method": "The defects' values and the gaps are calculated by DFT, and not measured. The main ones are the hybrid HSE06's, with PBE0's and r²SCAN's beside them where those were obtained. The program is the DFT code (and for some runs version 0.2.0), a plane-wave PAW code, at 420 eV, with one mean-value k-point in each supercell. In every functional the cell is held at r²SCAN's lattice, and the host's sites and the distances between them are r²SCAN's. At each charge r²SCAN relaxed many starts in the small cell (sites, bonds made or broken, spins and random moves), and the best of those in the main cell. HSE06 then relaxed the best few at the charges that might be stable, with further starts where a carrier might settle on one atom. PBE0, whose gap is wider, relaxed HSE06's lowest states again. Charged cells have Kumagai and Oba's correction (Phys. Rev. B 89, 195205), by our own code, with the static permittivity. Band edges are the perfect crystal's in the same functional, a hybrid's from a coarse mesh plus r²SCAN's change to a fine one, and they aren't shifted to the measured gap. As a check of the size, r²SCAN's lowest structures were relaxed again in the large cell. There is no spin–orbit coupling, dispersion term or vibrational energy. Each run's spin is collinear and fixed. Open shells with no net spin were tried only on dangling bonds in a covalent crystal, or where some moments had turned over by themselves. Holes on separate anions were mostly tried only with parallel spins, so their net spin is undecided.", "known_error": "Against 60 measured levels of pairs, most of them in Si and none a deep one in an oxide, this method's HSE06 missed by 0.09 eV on average and by at most 0.42, so close levels or spins may be in the wrong order, and 14 of the 60 came out metastable or at or beyond a band's edge. Against 18 measured binding energies HSE06 missed by 0.21 eV on average and by at most 0.74, nearly always binding too strongly. Other functionals' values weren't checked against measurements. Levels in wide-gap oxides and nitrides are probably less sure, since they move with the share of exact exchange. The large cell moved about 95% of r²SCAN's levels and bindings by 0.09 eV or less, though it tends to move a layered host's further. Searching 61 defects again, with three times the random moves, found a lower state in HSE06 for 5 of them, by 0.2 to 0.5 eV, and at 7 of 183 stable charges.", "definitions": "The two parts are nearest neighbours of their kinds of site, and an interstitial lies beside its partner or on an atom beside it. A binding energy is the separate parts' energy less the pair's, so it's positive where they attract. At a fixed charge the parts share it in the cheapest way that their counted states allow, which may leave a hole (h⁺) or an electron (e⁻) to the crystal. At a given Fermi level each has its own stable charge, and electrons come and go at that level. A neutral defect is the lowest of its neutral state and its charged ones with their carriers given to the crystal, at the band's edge or self-trapped. Each charge has the lowest sites, shape and spin that were found for it, so a level may join states on unlike sites. Levels are thermodynamic. Stable charges, structures and unlabelled values are HSE06's. A level at or just beyond an edge is of a localised state, and may lie inside the real gap, above all where HSE06's is too narrow. Another functional's values are for the same charges, from its own valence band, and may lie outside its own gap. They're left out where no such state was obtained in it, or its lowest isn't counted. A state isn't counted if a carrier has over 30% of its weight spread on the far half of the atoms, so shallow, hydrogen-like levels are missing, and such a donor or acceptor shows as charged across the gap. Nor is one in which the host breaks down at an extreme charge, by joining its anions with more holes than the parts bring or by further atoms leaving their sites, though most that have a milder charge's shape do count, as do most pairs with v_O at +2. Such states weren't searched in full. A state's energy is its cell's less the perfect cell's, with its electrons exchanged at the valence band's top and no reservoir for its atoms. Its nearest atoms are in Å from its middle. An atom's moment is the spin in its share of the cell, which can be a neighbour's dangling bond's. A small v is a vacancy.", "notes_with_values_in_HSE06_unless_they_name_another_method": ["Some of these results are doubtful; see the notes after them."], "band_gap_eV": {"HSE06": 7.24, "PBE0": 8.02, "r2SCAN": 6.0}, "binding_energies": {"at_fixed_charge": [{"reaction": "v_Hf(+1) + H_i(+1) → v_Hf–H_i(+2)", "binding_eV": {"HSE06": 1.54, "PBE0": 1.54, "r2SCAN": 1.51, "r2SCAN_in_the_large_cell": 1.51}}, {"reaction": "v_Hf(0) + H_i(+1) → v_Hf–H_i(+1)", "binding_eV": {"HSE06": 1.86, "PBE0": 1.86, "r2SCAN": 1.92, "r2SCAN_in_the_large_cell": 1.87}}, {"reaction": "v_Hf(-2) + H_i(+1) → v_Hf–H_i(-1)", "binding_eV": {"HSE06": 2.64, "PBE0": 2.65, "r2SCAN": 2.63, "r2SCAN_in_the_large_cell": 2.65}}, {"reaction": "v_Hf(-4) + H_i(+1) → v_Hf–H_i(-3)", "binding_eV": {"HSE06": 3.14, "PBE0": 3.15, "r2SCAN": 3.13, "r2SCAN_in_the_large_cell": 3.12}}, {"reaction": "v_Hf(-4) + H_i(-1) → v_Hf–H_i(-5)", "binding_eV": {"HSE06": -0.92, "PBE0": -0.92, "r2SCAN": -0.87, "r2SCAN_in_the_large_cell": -0.91}}], "by_fermi_level_in_HSE06": [{"fermi_level": "the valence band's top", "reaction": "v_Hf(+2) + H_i(+1) + e⁻ → v_Hf–H_i(+2)", "binding_eV": {"HSE06": 0.83}}, {"fermi_level": "mid-gap", "reaction": "v_Hf(-4) + H_i(+1) → v_Hf–H_i(-3)", "binding_eV": {"HSE06": 3.14}}, {"fermi_level": "the conduction band's bottom", "reaction": "v_Hf(-4) + H_i(-1) → v_Hf–H_i(-5)", "binding_eV": {"HSE06": -0.92}}], "between_neutral_defects_in_HSE06": {"binding_eV": {"HSE06": 6.38}, "with_their_carriers_in_the_crystal": []}}, "stable_charges_in_HSE06": [2, 1, -1, -3, -5], "charge_transition_levels": [{"transition": "(+2/+1)", "above_valence_band_eV": {"HSE06": 0.64, "PBE0": 1.03, "r2SCAN": -0.18, "r2SCAN_in_the_large_cell": -0.15}, "below_conduction_band_in_HSE06_eV": 6.6}, {"transition": "(+1/-1)", "above_valence_band_eV": {"HSE06": 1.37, "PBE0": 1.76, "r2SCAN": 0.48, "r2SCAN_in_the_large_cell": 0.45}, "below_conduction_band_in_HSE06_eV": 5.87}, {"transition": "(-1/-3)", "above_valence_band_eV": {"HSE06": 1.89, "PBE0": 2.28, "r2SCAN": 0.97, "r2SCAN_in_the_large_cell": 1.0}, "below_conduction_band_in_HSE06_eV": 5.35}, {"transition": "(-3/-5)", "above_valence_band_eV": {"HSE06": 6.77, "PBE0": 7.17, "r2SCAN": 5.86, "r2SCAN_in_the_large_cell": 5.88}, "below_conduction_band_in_HSE06_eV": 0.47}], "levels_of_metastable_charges_between": [{"transition": "(+1/0)", "above_valence_band_eV": {"HSE06": 1.57, "r2SCAN": 0.52}, "below_conduction_band_in_HSE06_eV": 5.67}, {"transition": "(0/-1)", "above_valence_band_eV": {"HSE06": 1.17, "r2SCAN": 0.45}, "below_conduction_band_in_HSE06_eV": 6.07}, {"transition": "(-1/-2)", "above_valence_band_eV": {"HSE06": 2.08, "r2SCAN": 0.94}, "below_conduction_band_in_HSE06_eV": 5.16}, {"transition": "(-2/-3)", "above_valence_band_eV": {"HSE06": 1.71, "r2SCAN": 0.99}, "below_conduction_band_in_HSE06_eV": 5.53}, {"transition": "(-4/-5)", "above_valence_band_eV": {"HSE06": 4.85}, "below_conduction_band_in_HSE06_eV": 2.39}], "parts_alone": {"v_Hf": {"stable_charges_in_HSE06": [2, 1, 0, -2, -4], "charge_transition_levels": [{"transition": "(+2/+1)", "above_valence_band_eV": {"HSE06": 0.71, "PBE0": 1.1, "r2SCAN": -0.03, "r2SCAN_in_the_large_cell": -0.04}, "below_conduction_band_in_HSE06_eV": 6.53}, {"transition": "(+1/0)", "above_valence_band_eV": {"HSE06": 0.96, "PBE0": 1.35, "r2SCAN": 0.23, "r2SCAN_in_the_large_cell": 0.21}, "below_conduction_band_in_HSE06_eV": 6.28}, {"transition": "(0/-2)", "above_valence_band_eV": {"HSE06": 1.76, "PBE0": 2.15, "r2SCAN": 0.84, "r2SCAN_in_the_large_cell": 0.84}, "below_conduction_band_in_HSE06_eV": 5.48}, {"transition": "(-2/-4)", "above_valence_band_eV": {"HSE06": 2.14, "PBE0": 2.53, "r2SCAN": 1.22, "r2SCAN_in_the_large_cell": 1.23}, "below_conduction_band_in_HSE06_eV": 5.1}], "levels_of_metastable_charges_between": [{"transition": "(0/-1)", "above_valence_band_eV": {"HSE06": 1.98, "PBE0": 2.36, "r2SCAN": 0.86, "r2SCAN_in_the_large_cell": 0.84}, "below_conduction_band_in_HSE06_eV": 5.27}, {"transition": "(-1/-2)", "above_valence_band_eV": {"HSE06": 1.55, "PBE0": 1.94, "r2SCAN": 0.82, "r2SCAN_in_the_large_cell": 0.83}, "below_conduction_band_in_HSE06_eV": 5.69}, {"transition": "(-2/-3)", "above_valence_band_eV": {"HSE06": 2.33, "PBE0": 2.72, "r2SCAN": 1.13, "r2SCAN_in_the_large_cell": 1.15}, "below_conduction_band_in_HSE06_eV": 4.91}, {"transition": "(-3/-4)", "above_valence_band_eV": {"HSE06": 1.95, "PBE0": 2.35, "r2SCAN": 1.31, "r2SCAN_in_the_large_cell": 1.32}, "below_conduction_band_in_HSE06_eV": 5.29}]}, "H_i": {"stable_charges_in_HSE06": [1, -1], "charge_transition_levels": [{"transition": "(+1/-1)", "above_valence_band_eV": {"HSE06": 4.74, "PBE0": 5.14, "r2SCAN": 3.86, "r2SCAN_in_the_large_cell": 3.86}, "below_conduction_band_in_HSE06_eV": 2.5}], "levels_of_metastable_charges_between": [{"transition": "(+1/0)", "above_valence_band_eV": {"HSE06": 6.1, "r2SCAN": 5.11}, "below_conduction_band_in_HSE06_eV": 1.14}, {"transition": "(0/-1)", "above_valence_band_eV": {"HSE06": 3.39, "r2SCAN": 2.61}, "below_conduction_band_in_HSE06_eV": 3.86}]}}, "states": [{"method": "HSE06", "charge": 3, "stable_for_fermi_levels_eV": null, "net_spin_μB": 4, "structure": "One H lies between the sites, with 1 O at 0.97 Å. An 8-fold site of Hf is empty, 1.46 Å from the H. Of the host's other atoms, these have drawn together: O–O from 2.83 to 1.45 Å. Its largest moments, in μB, are 0.90 on O, 0.88 on O, 0.81 on O, 0.64 on O and 0.31 on O.", "energy_eV": {"HSE06": 15720.731}, "of_which_Kumagai_Oba_correction_eV": 0.236}, {"method": "HSE06", "charge": 2, "stable_for_fermi_levels_eV": [0.0, 0.64], "net_spin_μB": 1, "structure": "One H lies between the sites, with 1 O at 0.97 Å. An 8-fold site of Hf is empty, 1.50 Å from the H. Of the host's other atoms, these have drawn together: O–O from 2.83 to 1.45 Å and O–O from 2.83 to 1.45 Å. Of the host's other atoms, these have drawn apart: O–Hf from 2.26 to 3.23 Å. Its largest moments, in μB, are 0.87 on O.", "energy_eV": {"HSE06": 15719.996}, "of_which_Kumagai_Oba_correction_eV": -0.124, "nearest_atoms": ["H -0.64 -0.26 0.29", "O -1.47 0.23 0.14", "O 2.17 0.70 0.72", "O 0.21 -1.29 -1.30", "O 0.51 -1.12 1.69", "O 0.53 2.34 -0.72", "O 1.23 1.32 1.63", "O -0.42 -0.35 -2.21", "Si -2.71 0.24 1.24", "O 2.05 0.34 -2.32", "Si 0.72 0.08 2.70", "O -1.44 -3.01 0.82", "O -2.66 -0.96 2.30"], "next_state_found": {"method": "HSE06", "higher_by_eV": {"HSE06": 0.23}, "net_spin_μB": 1, "structure": "One H lies between the sites, with 1 O at 0.97 Å. An 8-fold site of Hf is empty, 1.42 Å from the H. Of the host's other atoms, these have drawn together: O–O from 2.83 to 1.45 Å and O–O from 2.83 to 1.45 Å. Of the host's other atoms, these have drawn apart: O–Hf from 2.26 to 3.23 Å. Its largest moments, in μB, are 0.88 on O."}}, {"method": "HSE06", "charge": 1, "stable_for_fermi_levels_eV": [0.64, 1.37], "net_spin_μB": 0, "structure": "One O lies between the sites, with 2 O at 1.41 to 1.42 Å. One H lies between the sites, with 1 O at 0.97 Å. A 3-fold site of O is empty, 1.86 Å from the O and 3.36 Å from the H. An 8-fold site of Hf is empty, 1.08 Å from the O and 1.44 Å from the H. The two empty sites are 2.12 Å apart. Those two atoms are 2.46 Å apart. Of the host's other atoms, these have drawn together: Si–O from 3.30 to 1.75 Å. Of the host's other atoms, these have drawn apart: O–Hf from 2.26 to 3.17 Å.", "energy_eV": {"HSE06": 15720.632}, "of_which_Kumagai_Oba_correction_eV": -0.165, "nearest_atoms": ["O 0.27 0.61 -0.66", "H -1.62 -0.53 0.43", "O -2.49 -0.10 0.33", "O 0.78 0.30 -1.95", "O -0.16 1.96 -0.59", "O -0.44 -1.32 1.98", "O -0.34 -2.17 -0.46", "Si -3.70 -0.06 1.43", "Hf 3.09 -0.02 -1.65", "O 4.15 -0.03 0.40", "Si 3.61 -0.04 1.91", "O -0.37 1.29 2.00", "O -1.78 -0.05 -2.20", "Si -0.51 -0.01 -3.10", "O 2.77 1.20 2.45", "O 2.85 -2.00 -1.10", "O 2.77 -1.28 2.46", "O 2.87 1.96 -1.11", "Si -0.40 -0.02 2.89", "Si -0.32 3.25 -1.66", "Hf -3.69 -0.04 -1.61", "O 4.72 -0.04 3.26"], "next_state_found": {"method": "HSE06", "higher_by_eV": {"HSE06": 0.09}, "net_spin_μB": 0, "structure": "One H lies between the sites, with 1 O at 0.97 Å. An 8-fold site of Hf is empty, 1.46 Å from the H. Of the host's other atoms, these have drawn together: O–O from 2.83 to 1.45 Å and O–O from 2.83 to 1.45 Å. Of the host's other atoms, these have drawn apart: O–Hf from 2.26 to 3.22 Å."}}, {"method": "HSE06", "charge": 0, "stable_for_fermi_levels_eV": null, "net_spin_μB": 1, "structure": "One H lies between the sites, with 1 O at 0.97 Å. An 8-fold site of Hf is empty, 1.34 Å from the H. Of the host's other atoms, these have drawn together: O–O from 2.83 to 1.45 Å. Its largest moments, in μB, are 0.89 on O.", "energy_eV": {"HSE06": 15722.206}, "of_which_Kumagai_Oba_correction_eV": 0}, {"method": "HSE06", "charge": -1, "stable_for_fermi_levels_eV": [1.37, 1.89], "net_spin_μB": 0, "structure": "One H lies between the sites, with 1 O at 0.97 Å. An 8-fold site of Hf is empty, 1.41 Å from the H. Of the host's other atoms, these have drawn together: O–O from 2.83 to 1.45 Å.", "energy_eV": {"HSE06": 15723.373}, "of_which_Kumagai_Oba_correction_eV": 0.428, "nearest_atoms": ["H -0.22 -0.62 -0.26", "O 0.16 -1.51 -0.16", "O 1.75 1.01 1.27", "O -1.06 0.51 -1.82", "O -1.91 0.58 0.64", "O 0.20 2.81 -0.07", "O 0.83 1.66 2.18", "Si 0.21 -2.71 -1.28", "O 1.55 0.59 -1.78", "O 0.17 -0.83 2.40", "Si 0.25 0.60 -2.70", "Hf 0.21 -2.71 1.78"], "next_state_found": {"method": "HSE06", "higher_by_eV": {"HSE06": 0.04}, "net_spin_μB": 0, "structure": "One H lies between the sites, with 1 O at 0.97 Å. An 8-fold site of Hf is empty, 1.42 Å from the H. Of the host's other atoms, these have drawn together: O–O from 2.83 to 1.45 Å."}}, {"method": "HSE06", "charge": -2, "stable_for_fermi_levels_eV": null, "net_spin_μB": 1, "structure": "One H lies between the sites, with 1 O at 0.97 Å. An 8-fold site of Hf is empty, 1.30 Å from the H. Its largest moments, in μB, are 0.88 on O.", "energy_eV": {"HSE06": 15725.45}, "of_which_Kumagai_Oba_correction_eV": 1.081}, {"method": "HSE06", "charge": -3, "stable_for_fermi_levels_eV": [1.89, 6.77], "net_spin_μB": 0, "structure": "One H lies between the sites, with 1 O at 0.97 Å. An 8-fold site of Hf is empty, 1.29 Å from the H.", "energy_eV": {"HSE06": 15727.157}, "of_which_Kumagai_Oba_correction_eV": 1.989, "nearest_atoms": ["H -0.58 -0.12 0.25", "O -1.53 0.08 0.16", "O 0.54 -2.04 -0.62", "O 0.56 2.29 -0.62", "O 0.50 -1.18 1.85", "O 2.76 0.12 0.13", "Si -2.73 0.11 1.28", "O -0.76 0.12 -2.36", "O 0.54 1.44 1.89", "O 1.91 0.12 -2.40", "Si 0.57 0.12 2.75", "Hf -2.65 0.12 -1.79"], "next_state_found": {"method": "HSE06", "higher_by_eV": {"HSE06": 0.37}, "net_spin_μB": 0, "structure": "One H lies between the sites, with 1 O at 0.98 Å. An 8-fold site of Hf is empty, 1.29 Å from the H."}}, {"method": "HSE06", "charge": -4, "stable_for_fermi_levels_eV": null, "net_spin_μB": 1, "structure": "One H lies between the sites, with 1 O at 1.57 Å and 1 Si at 1.79 Å. An 8-fold site of Hf is empty, 2.00 Å from the H. Its largest moments, in μB, are 0.53 on H and 0.14 on O.", "energy_eV": {"HSE06": 15735.851}, "of_which_Kumagai_Oba_correction_eV": 3.203}, {"method": "HSE06", "charge": -5, "stable_for_fermi_levels_eV": [6.77, 7.24], "net_spin_μB": 0, "structure": "One H lies between the sites, with 2 Si at 1.55 to 1.67 Å. An 8-fold site of Hf is empty, 2.61 Å from the H.", "energy_eV": {"HSE06": 15740.702}, "of_which_Kumagai_Oba_correction_eV": 4.608, "nearest_atoms": ["H -0.77 0.00 1.06", "Si 0.58 0.00 1.83", "Si -2.32 0.00 0.45", "O -1.40 -0.01 -0.86", "O -0.45 0.00 3.17", "O 2.94 0.00 -0.70", "O 0.78 -2.19 -1.44", "O 0.77 2.19 -1.44", "O 0.97 1.40 1.16", "O 0.96 -1.41 1.16", "O -2.58 1.23 1.55", "O -2.58 -1.23 1.55", "O 2.09 -0.01 -3.22", "O -0.61 0.00 -3.31", "Hf -2.52 -0.01 3.43"], "next_state_found": {"method": "HSE06", "higher_by_eV": {"HSE06": 0.38}, "net_spin_μB": 0, "structure": "One Si lies between the sites, with 1 H at 1.41 Å and 3 O at 1.61 to 1.74 Å. One H lies between the sites, with 1 Si at 1.41 Å. A 4-fold site of Si is empty, 1.99 Å from the Si and 3.25 Å from the H. An 8-fold site of Hf is empty, 1.11 Å from the Si and 0.31 Å from the H. The two empty sites are 2.99 Å apart. Those two atoms are 1.41 Å apart."}}], "search": {"charges_tried": [-7, -6, -5, -4, -3, -2, -1, 0, 1, 2, 3], "r2SCAN_relaxations_in_the_small_cell": 770, "r2SCAN_relaxations_in_the_main_cell": 74, "HSE06_relaxations": 58}, "host_crystal": {"lattice": "relaxed in r²SCAN", "primitive_cell_Å": ["3.2908 3.2908 2.9857", "-3.2908 -3.2908 2.9857", "3.2908 -3.2908 -2.9857"], "atoms_Å": ["Hf 0.0000 -1.6454 0.7464", "Hf 3.2908 -1.6454 2.2393", "Si 3.2908 -1.6454 -0.7464", "Si 0.0000 -1.6454 3.7321", "O 3.2908 -2.8605 -1.8219", "O 0.0000 -0.4302 4.8076", "O 1.2151 -1.6454 2.6566", "O 2.0756 -1.6454 0.3291", "O 0.0000 -3.7210 1.1637", "O 3.2908 0.4302 1.8219", "O -1.2151 -1.6454 2.6566", "O 4.5059 -1.6454 0.3291"], "static_permittivity_in_r2SCAN_xx_yy_zz": [11.6, 11.6, 11.6], "supercells": {"small": {"atoms": 96, "nearest_image_Å": 11.1}, "main": {"atoms": 180, "nearest_image_Å": 13.7, "matrix": [[3, 1, 1], [-1, 0, 2], [-2, -3, -2]], "k_point": [0.23, -0.23, 0.25]}, "large": {"atoms": 360, "nearest_image_Å": 15.9}}}, "notes_on_the_results": {"notes_with_values_in_HSE06_unless_they_name_another_method": ["v_Hf–H_i(+2) has more bonds between the host's anions than at -3, so its further holes may be held by the rearranged host as much as by the defect.", "v_Hf–H_i(+1) has more of the host's atoms off their sites than at -3, so its further carriers may be held by the rearranged host as much as by the defect.", "v_Hf–H_i(-5) has a charge correction of 4.6 eV, so its energy is less sure.", "v_Hf(+2) has more bonds between the host's anions than at -4, so its further holes may be held by the rearranged host as much as by the defect.", "v_Hf(+1) has more bonds between the host's anions than at -4, so its further holes may be held by the rearranged host as much as by the defect.", "v_Hf(-4) has a charge correction of 3.3 eV, so its energy is less sure.", "H_i(-3) has a state in which atoms of the host have left their sites to take the further electrons, which isn't counted. It would lie under the more positive charges for a Fermi level above 6.92 eV."]}, "run_times": ["search of many r²SCAN relaxations, four at a time, in the small cell, 17 runs (95 to 97 atoms): 1,509 to 6,073 s each on 16 vCPUs (AMD EPYC).", "r²SCAN relaxation, in the main cell, 75 runs: 76 to 612 s each on 8 vCPUs (AMD EPYC, Intel Xeon).", "HSE06 band edges, in the primitive cell (12 atoms): 20 s on 32 vCPUs (AMD EPYC).", "r²SCAN band edges, in the primitive cell, 2 runs (12 atoms): 6 to 15 s each on 32 vCPUs (AMD EPYC).", "HSE06 relaxation, in the main cell, 59 runs: 7 to 57 s each on one H100.", "r²SCAN relaxation, in the large cell, 6 runs: 5 to 17 s each on one H100.", "PBE0 relaxation, in the main cell, 6 runs: 6 to 13 s each on one H100.", "PBE0 band edges, in the primitive cell (12 atoms): 15 s on 32 vCPUs (AMD EPYC)."]}